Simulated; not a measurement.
{"formula": "TlHgRuCl6", "space_group": "C2", "property": "electric field gradients and quadrupole couplings", "method": {"name": "r²SCAN+rVV10", "program": "dft", "known_error": "These runs use the DFT code's usual PAW data, as the ground state did."}, "notes": ["The gradients are for atoms at rest. Vzz is the tensor's principal value of largest size. A coupling is the size of eQVzz/h, for the isotope's tabulated quadrupole moment Q (Stone, IAEA, INDC(NDS)-0833, 2021). A site's number counts its element's sites in the structure's order.", "Spin–orbit coupling is left out, which can move the gradients at and beside Tl and Hg. In our tests it moved some heavy elements' by next to nothing, and Bi's in Bi₂Se₃ by over half.", "We haven't compared a gradient at Tl1, Tl2 and Hg with measurement, so the known error doesn't cover it.", "The gradients are those of the magnetic state, whose order, uneven filling of the orbitals or slight distortion can give a site a gradient or an asymmetry that the structure's symmetry forbids. Where it makes a site's atoms differ, the largest is given. An NQR line leaves out the hyperfine field of that order, which would split it.", "The gradient at Ru depends on how its open d shell is filled, which spin–orbit coupling, left out here, can change. In our tests on four salts of Fe with nearly degenerate d orbitals, the splittings were mostly 1.6 to 3 times too large.", "The remaining notes are on the crystal's structure and ground state.", "Without a U, the gap in r²SCAN+rVV10 of a compound with moments on an open d shell can be several times too narrow.", "The magnetic orders were compared without spin–orbit coupling, which is strong on Ru, and can change which is lowest.", "r²SCAN+rVV10 can choose the wrong magnetic order, or give one to a crystal that really has none."], "caution": "Some of these results are doubtful; see the notes after them.", "values": {"sites": {"Tl1": {"Vzz_1e21_V_per_m2": -9.88, "asymmetry": 0.48}, "Tl2": {"Vzz_1e21_V_per_m2": -4.18, "asymmetry": 0.66}, "Hg": {"Vzz_1e21_V_per_m2": -11.0, "asymmetry": 0.92, "Vzz_axis": "at 37° to its shortest bond (to Cl)", "isotope": "201Hg", "quadrupole_coupling_size_MHz": 103, "highest_NQR_line_MHz": 58.1}, "Ru": {"Vzz_1e21_V_per_m2": 15.4, "asymmetry": 0.56, "isotope": "101Ru", "quadrupole_coupling_size_MHz": 171, "highest_NQR_line_MHz": 48.7}, "Cl1": {"Vzz_1e21_V_per_m2": 11.9, "asymmetry": 0.9, "isotope": "35Cl", "quadrupole_coupling_size_MHz": 23.5, "highest_NQR_line_MHz": 13.3}, "Cl2": {"Vzz_1e21_V_per_m2": -14.7, "asymmetry": 0.84, "isotope": "35Cl", "quadrupole_coupling_size_MHz": 29.0, "highest_NQR_line_MHz": 16.1}, "Cl3": {"Vzz_1e21_V_per_m2": 12.1, "asymmetry": 0.67, "isotope": "35Cl", "quadrupole_coupling_size_MHz": 23.9, "highest_NQR_line_MHz": 12.8}, "Cl4": {"Vzz_1e21_V_per_m2": 15.0, "asymmetry": 0.66, "isotope": "35Cl", "quadrupole_coupling_size_MHz": 29.6, "highest_NQR_line_MHz": 15.8}, "Cl5": {"Vzz_1e21_V_per_m2": -14.5, "asymmetry": 0.75, "isotope": "35Cl", "quadrupole_coupling_size_MHz": 28.6, "highest_NQR_line_MHz": 15.6}, "Cl6": {"Vzz_1e21_V_per_m2": -13.4, "asymmetry": 0.8, "isotope": "35Cl", "quadrupole_coupling_size_MHz": 26.4, "highest_NQR_line_MHz": 14.5}}}, "structure": {"cell": {"a": 14.079, "b": 10.878, "c": 6.899, "beta": 115.16}, "sites": [["Tl", "2a", 0, 0, 0], ["Tl", "2b", 0, 0.3792, 0.5], ["Hg", "4c", 0.2279, 0.7501, 0.6661], ["Ru", "4c", 0.2498, 0.0995, 0.8001], ["Cl", "4c", 0.1365, 0.1233, 0.4343], ["Cl", "4c", 0.1374, 0.5903, 0.8275], ["Cl", "4c", 0.1401, 0.2239, 0.8981], ["Cl", "4c", 0.1451, 0.4596, 0.2825], ["Cl", "4c", 0.1473, 0.9303, 0.8061], ["Cl", "4c", 0.15, 0.7627, 0.2429]], "relaxed_in": "r²SCAN+rVV10", "starting_structure": "a calculated one from the Alexandria database"}, "ground_state": {"method": "r²SCAN+rVV10", "program": "dft", "energy_above_hull_meV_per_atom": 47, "magnetic_order": "ferromagnetic", "kind_of_order_is_decided_in_this_method": false}, "notes_on_the_results": {"notes": ["Where the asymmetry is near 1, Vzz's sign and axis say little.", "The remaining notes are on the crystal's structure and ground state.", "The crystal's relaxation began in space group P312 with 9 atoms in the primitive cell, and didn't keep that symmetry.", "The magnetic order is undecided, since an order that lay near or below parallel spins in rougher runs has no final run on this structure."]}, "run_times": {"this_property": ["r²SCAN+rVV10 single point with electric field gradients (36 atoms, 48 k-points, spin-polarised): 2.0 min on 16 vCPUs (Intel Xeon)."]}}